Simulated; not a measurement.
{"formula": "Cd3Te2Se", "space_group": "Cc", "property": "point defect", "of": {"defect": "N on Se's site"}, "method": {"name": "r²SCAN+rVV10 supercell at one k-point, searched from several starting structures in PBEsol, corrected for its size, and set against HSE06's band edges", "program": "VASP 6.6.1, with our DFT code for the band edges and the permittivity, and pydefect 0.10.1 for the correction", "known_error": "Twenty-four acceptors' levels were 0.26 eV from measured ones on average, and mostly too deep; formation energies were 0.5 eV off for Schottky and Frenkel pairs, nearly all in halides, and a like calculation of neutral oxygen vacancies was 0.8 eV off."}, "notes": ["Charges from +1 to −1 were calculated, in a supercell of 48 atoms whose images lie 11.9 Å apart. There, at one mean-value k-point, away from Γ, VASP relaxed ten defect structures with PBEsol, and then, with r²SCAN+rVV10, the best at each charge that the defect held. A relaxation stops, often at its first step in the second functional, once it is predicted to gain under 4 meV more in the first or 8 meV in the second, and that gain is counted. One that runs out of steps may have up to 50 meV left. The size correction (after Kumagai and Oba) uses a static permittivity of 10.4.", "N₂ is taken as no richer than at 1000 K and 1 bar, and all else is at 0 K.", "Only the nearest neighbours are listed, so longer bonds may be left out.", "The remaining notes are on the crystal's structure and ground state.", "Without spin–orbit coupling, a narrow gap in r²SCAN+rVV10 of a compound of Sb, Te, Hg or Tl can be too wide as well as too narrow.", "With spin–orbit coupling a gap in r²SCAN+rVV10 is usually too narrow, so it needn't be nearer the real one than the gap without."], "caution": "Some of these results are doubtful; see the notes after them.", "values": {"host_band_gap_eV": 1.47, "stable_charges": [0, -1], "transition_levels": [{"charges": "0/-1", "above_valence_band_eV": 0.05, "below_conduction_band_eV": 1.42, "kind": "shallow acceptor"}], "formation_energy_with_fermi_level_at_valence_band_top_eV": {"0": 3.43, "-1": 3.48}, "formation_energy_with_fermi_level_in_mid_gap_eV": 2.75, "growth_for_these_energies": {"favours_the_defect": "most", "chemical_potentials_from_elements_at_0_K_eV": {"N": -1.03, "Se": -1.45}, "in_equilibrium_with": ["the phases into which the crystal would decompose, in its place", "elemental Cd", "N₂ gas at 1000 K and 1 bar", "solid CdSe from the Materials Project"]}}, "structure": {"cell": {"a": 7.808, "b": 13.531, "c": 7.801, "beta": 109.37}, "sites": [["Cd", "4a", 0, 0.0756, 0], ["Cd", "4a", 0.0038, 0.2404, 0.5182], ["Cd", "4a", 0.0236, 0.4164, 0.0196], ["Te", "4a", 0.3831, 0.0846, 0.1373], ["Te", "4a", 0.3844, 0.2533, 0.6368], ["Se", "4a", 0.3839, 0.42, 0.138]], "relaxed_in": "r²SCAN+rVV10", "starting_structure": "a calculated one from the Alexandria database"}, "ground_state": {"method": "r²SCAN+rVV10", "program": "our DFT code", "energy_above_hull_meV_per_atom": 7, "magnetic_order": "none"}, "notes_on_the_results": {"notes": ["Aligned by the mean electrostatic potential, HSE06's valence-band top lies 0.23 eV below r²SCAN+rVV10's, and its conduction-band bottom 0.20 eV above r²SCAN+rVV10's, whose gap is 1.04 eV with the supercell's settings. These values leave out spin–orbit coupling, which narrows the ground state's gap by 0.21 eV. Unless it is said below, a deep level stays put while those edges move, so its depth changes by that edge's shift.", "The level (0/−1) is shallow: no deeper state of its hole was found by a search that began in PBEsol, and a hydrogen-like model with a calculated band mass of 0.42 free-electron masses binds it by roughly 0.053 eV.", "At a charge of −1, it has 4 Cd at 2.18 Å, where Se had 4 Cd at 2.66 Å.", "These energies put the crystal 7 meV per atom above its competing phases of other formulas, which is within the functional's error, so it is taken as level with them, which narrows the chemical potentials' range or fixes them.", "With the Fermi level at the valence-band top, the formation energy is 4.37 eV at a charge of +1. By these runs that charge is never stable, and in a larger cell the defect may not keep it."]}, "run_times": {"this_property": ["Our DFT code, r²SCAN single point, 2 runs (12 atoms): 49 s (3×3×3 k-mesh) and 52 s (108 k-points) on 4 vCPUs.", "Our DFT code, r²SCAN single point with band energies, 2 runs (12 atoms, 3×3×3 k-mesh): 15 s (bands at 5 k-points) and 65 s (bands at 80 k-points) on 4 vCPUs.", "Our DFT code, HSE06 single point (12 atoms, 36 k-points): 3.1 min on 16 vCPUs (AMD EPYC).", "Our DFT code, r²SCAN single point with band energies (12 atoms, 60 k-points, bands at 4 k-points): 60 s on 4 vCPUs (Intel Xeon Platinum 8259CL).", "Our DFT code, r²SCAN DFPT Γ-point phonons, permittivity and Born charges with their ground state (12 atoms, 4×4×4 k-mesh, 6×6×6 k-mesh for the density and further k-points of its own for the field's response): 17 s on one H100 GPU.", "pydefect, finite-size charge corrections, 9 runs: 2 to 3 s each on 4 vCPUs, summing to 19 s.", "Its runs, timed or not, include those on the perfect crystal, and any on an element, but not those behind its hull of competing phases."]}}